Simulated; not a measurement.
{"formula": "SrZrO3", "space_group": "P4/mbm", "property": "large polarons", "method": {"name": "r²SCAN, by Fröhlich's model and Feynman's solution of it, from the band masses, the Born charges and the vibrations at Γ", "program": "dft", "known_error": "In our tests on six simple semiconductors and halides, the electrons' coupling lay within 20% of the value that follows from measurements in five (listed by Devreese, arXiv:cond-mat/0004497) and was half of it in CuCl (whose measured phonon we took from memory), and holes, edges of d or f bands and compounds of Pb, Bi or Po weren't tested."}, "notes": ["Masses are in electron masses, at the polar phonons' energy from each band edge, and α is the Fröhlich coupling. The model leaves out short-range forces, which can trap a carrier whatever its α.", "The remaining notes are on the crystal's structure and ground state.", "The gap in r²SCAN is typically 20 to 30% too narrow, by our tests."], "structure": {"cell": {"a": 5.775, "c": 4.185}, "sites": [["Sr", "2c", 0, 0.5, 0.5], ["Zr", "2a", 0, 0, 0], ["O", "2b", 0, 0, 0.5], ["O", "4g", 0.1941, 0.6941, 0]], "relaxed_in": "r²SCAN", "starting_structure": "a calculated one from the Materials Project"}, "values": {"electron_frohlich_coupling": 2.8, "electron_polaron_binding_meV": 180, "electron_polaron_mass_m_e": null, "hole_frohlich_coupling": 4.51, "hole_polaron_binding_meV": 298, "hole_polaron_mass_m_e": 6.5, "mean_longitudinal_polar_phonon_meV": 62}, "ground_state": {"method": "r²SCAN", "program": "dft", "energy_above_hull_meV_per_atom": 17, "magnetic_order": "none"}, "notes_on_the_results": {"notes": ["ε∞ is 4.24 and ε₀ is 118, and 1/ε∞ − 1/ε₀, as a mean over directions, is 0.226. The longitudinal polar modes that screen most lie between 29 and 91 meV. One mean stands for them only roughly.", "Electrons, at Γ: the conductivity mass is 0.57, and α uses ⟨√m⟩² = 0.62, over 2 bands. Summed over the polar modes, α is 2.80, and with a mean phonon of 62 meV the length √(ħ/2mω) is 9.9 Å. The polaron is bound by 180 meV, and its mass is 1.1. With the band's anisotropy, the coupling adds to the polaron's mass, to first order, as α = 3.19 would in a round band. The bands' mixing, which is left out, would make the polaron heavier. By direction and band, the masses run from about 0.37 to 2.2 or more, so one mass stands for them only roughly. The band is no ellipsoid, and by a rough estimate its warping could change the polaron's mass by over a fifth. So the polaron's mass counts as no value.", "Holes, at Z: the conductivity mass is 1.7, and α uses ⟨√m⟩² = 1.6, over 2 bands. Summed over the polar modes, α is 4.51, and with a mean phonon of 62 meV the length √(ħ/2mω) is 6.2 Å. The polaron is bound by 298 meV, and its mass is 6.5. With the band's anisotropy, the coupling adds to the polaron's mass, to first order, as α = 5.47 would in a round band. The bands' mixing, which is left out, would make the polaron heavier. By direction and band, the masses run from about 0.80 to 6.6 or more, so one mass stands for them only roughly.", "Each band within 0.12 eV of an edge is calculated out to 0.4 Å⁻¹ from it, and interpolated smoothly between the calculated directions. The conductivity mass is from the carriers' mean squared speed in those bands, by Boltzmann's weights. Their kT is set to two fifths of the phonons' energy, so that a parabolic band's current would be carried at that energy.", "For the coupling and the range of masses, a band is taken as a parabola in each direction, which understates α and the polaron's mass where it flattens further out. Where it doesn't reach the phonons' energy, the parabola is fitted where it comes nearest to that, and is rough. In the coupling, a split-off band counts by its Boltzmann factor at 300 K, or is left out if it's over 0.04 eV away and flat in some direction. A polaron's mass is the conductivity mass times the factor that Feynman's whole solution gives for the ellipsoid that best fits its band.", "The remaining notes are on the crystal's structure and ground state.", "The crystal lies 17 meV per atom above another structure of this formula, a measured one (COD 1528398) in space group Pnma."]}, "run_times": {"this_property": ["r²SCAN DFPT Γ-point phonons, permittivity and Born charges with their ground state (10 atoms, 72 k-points, further k-points of its own for the field's response): 22 s on 16 vCPUs (Intel Xeon).", "r²SCAN single point with band energies, 2 runs (10 atoms, 72 k-points, bands at 49 k-points): 12 to 14 s each on 4 vCPUs (Intel Xeon).", "Together these used 7.6 vCPU-minutes."]}}